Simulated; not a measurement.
{"formula": "C14H12InN5O8", "space_group": "Aea2", "property": "vacancy", "of": {"defect": "H vacancy", "site": ["H", "8b", 0.0432, 0.0579, 0.6466], "charge": 0}, "method": {"name": "r²SCAN+rVV10 supercell, relaxed in a fixed cell", "program": "dft", "known_error": "In 25 pure metals the vacancy's energy was 0.3 eV from the measured one on average and up to 1.1 eV off, and five vacancies other than O's in compounds with a gap were 0.2 to 1.1 eV too low; no alloy or metallic compound was checked, and of magnetic compounds only two oxides, whose O vacancies were 0.3 and 0.9 eV too high."}, "notes": ["It is in a supercell of 80 atoms that repeats every 8.8 Å.", "In the compound the chemical potential of H is at most its element's, and wherever it is lower, the vacancy costs less by as much.", "Only the neutral defect was calculated, though in a crystal with a gap a charged one may cost less.", "An element's sites are numbered in the order in which the structure lists them.", "The remaining notes are on the crystal's structure and ground state.", "The gap in r²SCAN+rVV10 is typically 20 to 30% too narrow, by our tests."], "caution": "The crystal's structure or ground state is in some doubt; see the notes after the results.", "structure": {"cell": {"a": 10.732, "b": 12.05, "c": 12.915}, "sites": [["In", "4a", 0, 0, -0.0035], ["C", "8b", 0.0238, 0.1717, 0.1739], ["C", "8b", 0.0513, 0.2217, 0.2681], ["C", "8b", 0.0792, 0.2881, 0.603], ["C", "8b", 0.097, 0.4433, 0.0382], ["C", "8b", 0.15, 0.1788, 0.3237], ["C", "8b", 0.1781, 0.0352, 0.8361], ["C", "8b", 0.2121, 0.0873, 0.2821], ["O", "8b", 0.1057, 0.3489, 0.525], ["O", "8b", 0.1294, 0.1987, 0.6243], ["O", "8b", 0.1275, 0.4515, 0.3015], ["O", "8b", 0.145, 0.0864, 0.9191], ["N", "4a", 0, 0, 0.6007], ["N", "8b", 0.0875, 0.0837, 0.1406], ["N", "8b", 0.1795, 0.0395, 0.1931], ["H", "8b", -0.0019, 0.2918, 0.2956], ["H", "8b", 0.0432, 0.0579, 0.6466], ["H", "8b", 0.0516, 0.3871, 0.984], ["H", "8b", 0.1506, 0.0064, 0.4977], ["H", "8b", 0.1586, 0.3984, 0.0902], ["H", "8b", 0.1784, 0.2142, 0.3972]], "relaxed_in": "r²SCAN+rVV10", "starting_structure": "a measured one from the Crystallography Open Database"}, "values": {"formation_energy_with_its_atom_put_in_its_element_eV": 2.18, "the_same_with_no_atom_moved_eV": 2.81, "element_as": "H₂ molecules", "change_of_net_moment_muB": 1.0}, "ground_state": {"method": "r²SCAN+rVV10", "program": "dft", "energy_above_hull_meV_per_atom": 241, "magnetic_order": "none"}, "notes_on_the_results": {"notes": ["Of the sites that DFT relaxed, the cheapest is H2.", "Relaxing moves the nearest atom, N, by 0.01 Å inwards. The distances that shorten by 0.4 Å or more, to under 3.6 Å, are 1 H–O from 2.54 to 2.08 Å, 1 H–O from 2.71 to 2.12 Å, 1 C–H from 3.59 to 2.80 Å, 2 H–N from 3.14 to 2.73 Å, 1 H–O from 3.62 to 2.86 Å, 2 C–H from 4.34 to 3.55 Å and 2 more, which may include new bonds. One further H atom moves by 0.9 Å.", "The crystal's gap in r²SCAN+rVV10 is 3.08 eV, and the vacancy leaves 1.0 empty states in it, about 1.8 eV above the valence band.", "A learned potential (PET-OMat) gave DFT its first guesses, and found no other low minimum by pushing the atoms around this vacancy. From the undistorted crystal, DFT reached the same energy. Also relaxed: H4, 0.18 eV higher (its largest move is H's 0.54 Å); H5, 0.18 eV higher (its largest move is H's 1.36 Å); H1, 0.53 eV higher (its largest move is H's 0.19 Å); H6, 0.57 eV higher. H3 doesn't count, since on relaxing a neighbour moves into the vacancy.", "The remaining notes are on the crystal's structure and ground state.", "The crystal's relaxation moved far from the starting structure.", "Its cell's a ends 17% shorter than in the measured structure from which it began. The calculation leaves out thermal and zero-point expansion."]}, "run_times": {"this_property": ["The learned potential PET-OMat, relaxations of a supercell with a vacancy (79 atoms, 6 defect positions): 8.1 min on 16 vCPUs (AMD EPYC).", "r²SCAN+rVV10 relaxation in a fixed cell, 25 runs (8 k-points): from 17 s (80 atoms, 6 steps) to 87 s (79 atoms, spin-polarised, 15 steps) on 16 vCPUs, summing to 21 min.", "r²SCAN+rVV10 single point, 34 runs: from 13 s (79 atoms, 8 k-points, spin-polarised) to 44 s (79 atoms, 3×3×3 k-mesh, spin-polarised) on 16 vCPUs (AMD EPYC), summing to 11 min.", "Together these used 11 vCPU-hours.", "Its runs, timed or not, include those on the perfect crystal, but not any shared ones behind its element's energy."]}}